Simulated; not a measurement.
{"material": "Al0.67Sc0.33N with Ga on 33.3% of the cation sites, stress-free", "series": ["Wurtzites with 16 Ga on cation sites, in a cell of 48 formula units, stress-free: the host changes", "Al0.67Sc0.33N with n Ga on cation sites, in a cell of 48 formula units, stress-free: the number n changes"], "method": "Plane-wave PAW DFT in our DFT code, with static nuclei, in a neutral periodic cell of 48 formula units, Sc16Al16Ga16N48. Structures were searched with the learned potential PET-MAD, which also proposed the steps, and relaxed on r²SCAN+rVV10's forces at the k-point (¼, ¼, ¼). Values in r²SCAN, PBEsol and LDA are each relaxed again in that functional, on its own lattice, and HSE06's are single points on the r²SCAN+rVV10 structures. Energies, gaps and charges are taken on four k-points that include Γ, after a search for lower electronic states, which also tries spin in the main method, and in the others if the gap is narrow. A gap is between the last filled and the first empty level there, a defect's included. The smooth cutoff is centred at 570 eV, or 510 eV in HSE06. The cell's size and c/a are free, and it keeps its hexagonal or cubic shape. The cations are in one fixed quasi-random arrangement. Coordinations are Hoppe's effective ones, with their weighted bond lengths. The layered structure is the wurtzite's own cell, relaxed with each column's mean buckling held at zero, so it needn't be a minimum. Rock salt and zinc blende have a quasi-random arrangement of their own. Two cells' levels are lined up by the mean electrostatic potential at their N atoms. There is no vibrational, surface or interface energy.", "known_errors": ["The checks against measurements give mean differences, for r²SCAN+rVV10 unless another method is named. Our marks were set beforehand. A value's is in brackets, and changes between compositions or stresses have to be within 50% of their size, with 80% going the right way.", "The lattice constant a, against AlScN and GaScN films: 0.8% off on 13 values (mark 1%); the changes are 31% off; 9 of 9 go the right way. This met our marks.", "The ratio c/a, against AlScN, AlBN, GaScN and ZnMgO films: 0.9% off on 20 values (mark 1.5%); the changes are 33% off; 12 of 12 go the right way. This met our marks.", "The HSE06 gap, against AlScN, AlBN, AlYN and ZnMgO films: 12% off on 13 values (mark 10%); the changes are 39% off; 7 of 8 go the right way. This missed our marks.", "The dopant's share past which rock salt is lower than wurtzite, against where it first appears in films: 33% off on 4 values (mark 25%). This missed our marks. It's 49% against 35 to 40% in AlScN, 37% against 58% in ZnMgO, and 19% against 30% in AlCrN.", "Other dopants weren't checked, nor the effects of vacancies or strain.", "VASP's r²SCAN+rVV10 differs by 1% on 7 energies (of 339 meV per formula unit on average).", "In undoped crystals, on 33 energies (of 350 meV per formula unit on average), the differences from the RPA are 3% for r²SCAN+rVV10, 5% for r²SCAN, 9% for PBEsol, 6% for LDA and 4% for HSE06.", "A doped cell's stress-free phases are searched twice, the second time harder. So a lower form may remain.", "Another quasi-random arrangement of the dopants changed 36 energies between phases by 5% on average, and 27 meV per formula unit at most."], "energy_over_the_wurtzite_phase_meV_per_formula_unit": {"layered hexagonal (held flat)": {"r²SCAN+rVV10": 149.6, "r²SCAN": 161.1, "PBEsol": 121.6, "LDA": 116.5, "HSE06": 153.5, "methods_agree_on_the_sign": "yes"}, "rock salt": {"r²SCAN+rVV10": 238.5, "r²SCAN": 289.4, "PBEsol": 187.9, "LDA": 171.6, "HSE06": 272.1, "methods_agree_on_the_sign": "yes"}, "zinc blende": {"r²SCAN+rVV10": 77.8, "r²SCAN": 76.9, "PBEsol": 72.3, "LDA": 74.3, "HSE06": 81.7, "methods_agree_on_the_sign": "yes"}}, "lowest_of_these": {"r²SCAN+rVV10": "wurtzite", "r²SCAN": "wurtzite", "PBEsol": "wurtzite", "LDA": "wurtzite", "HSE06": "wurtzite"}, "changes": {"from": "AlN with Sc on 33.3% of the cation sites, stress-free", "the layered hexagonal (held flat) phase's energy over the wurtzite phase's, in meV per formula unit": {"r²SCAN+rVV10": 74.0, "r²SCAN": 74.8, "PBEsol": 80.9, "LDA": 85.5, "HSE06": 79.4, "methods_agree_on_the_sign": "yes"}, "the rock salt phase's energy over the wurtzite phase's, in meV per formula unit": {"r²SCAN+rVV10": 136.6, "r²SCAN": 142.0, "PBEsol": 161.5, "LDA": 168.3, "HSE06": 163.1, "methods_agree_on_the_sign": "yes"}, "the zinc blende phase's energy over the wurtzite phase's, in meV per formula unit": {"r²SCAN+rVV10": -25.8, "r²SCAN": -25.2, "PBEsol": -26.6, "LDA": -28.9, "HSE06": -25.2, "methods_agree_on_the_sign": "yes"}, "the wurtzite phase's gap, in eV": {"r²SCAN+rVV10": -0.16, "r²SCAN": -0.19, "PBEsol": -0.15, "LDA": 0.06, "HSE06": -0.24, "methods_agree_on_the_sign": "no"}, "the wurtzite phase's last filled and first empty levels, in eV": {"HSE06": [0.37, 0.12]}}, "phases": {"wurtzite": {"search": "PET-MAD relaxed 51 starts, of which 51 kept this phase, and r²SCAN+rVV10 refined 2.", "r²SCAN+rVV10": {"a_A": 3.278, "c_A": 5.102, "c_over_a": 1.556, "mean_u": 0.3899, "least_and_most_buckling_of_a_column_A": [0.39, 0.67], "volume_per_cation_site_A3": 23.74, "by_element": {"Al": {"coordination": 4.0, "bond_A": 1.905, "bader_charge_e": 2.49}, "Ga": {"coordination": 4.0, "bond_A": 1.961, "bader_charge_e": 1.64}, "Sc": {"coordination": 4.0, "bond_A": 2.075, "bader_charge_e": 1.89}, "N": {"coordination": 3.8, "bond_A": 1.967, "bader_charge_e": -2.01}}}, "r²SCAN": {"a_A": 3.282, "c_A": 5.12}, "PBEsol": {"a_A": 3.28, "c_A": 5.099}, "LDA": {"a_A": 3.254, "c_A": 5.047}, "gap_eV": {"r²SCAN+rVV10": 3.54, "r²SCAN": 3.56, "PBEsol": 3.04, "LDA": 3.2, "HSE06": 4.34}}, "layered hexagonal (held flat)": {"r²SCAN+rVV10": {"a_A": 3.441, "c_A": 4.408, "c_over_a": 1.281, "mean_u": 0.5, "least_and_most_buckling_of_a_column_A": [0.0, 0.0], "volume_per_cation_site_A3": 22.6, "by_element": {"Al": {"coordination": 4.4, "bond_A": 1.97, "bader_charge_e": 2.51}, "Ga": {"coordination": 4.3, "bond_A": 2.01, "bader_charge_e": 1.68}, "Sc": {"coordination": 4.8, "bond_A": 2.119, "bader_charge_e": 1.89}, "N": {"coordination": 4.4, "bond_A": 2.027, "bader_charge_e": -2.02}}}, "r²SCAN": {"a_A": 3.445, "c_A": 4.421}, "PBEsol": {"a_A": 3.445, "c_A": 4.397}, "LDA": {"a_A": 3.417, "c_A": 4.353}, "gap_eV": {"r²SCAN+rVV10": 2.13, "r²SCAN": 2.14, "PBEsol": 1.73, "LDA": 1.69, "HSE06": 2.97}, "last_filled_and_first_empty_levels'_shifts_from_the_wurtzite_phase_eV": {"HSE06": [1.1, -0.27]}}, "rock salt": {"search": "PET-MAD relaxed 51 starts, of which 51 kept this phase, and r²SCAN+rVV10 refined 2.", "r²SCAN+rVV10": {"a_A": 4.265, "volume_per_cation_site_A3": 19.39, "by_element": {"Ga": {"coordination": 5.8, "bond_A": 2.121, "bader_charge_e": 1.71}, "Sc": {"coordination": 5.9, "bond_A": 2.179, "bader_charge_e": 1.91}, "Al": {"coordination": 5.9, "bond_A": 2.077, "bader_charge_e": 2.52}, "N": {"coordination": 5.8, "bond_A": 2.122, "bader_charge_e": -2.04}}}, "r²SCAN": {"a_A": 4.272}, "PBEsol": {"a_A": 4.264}, "LDA": {"a_A": 4.227}, "gap_eV": {"r²SCAN+rVV10": 2.01, "r²SCAN": 2.03, "PBEsol": 1.54, "LDA": 1.49, "HSE06": 2.82}, "last_filled_and_first_empty_levels'_shifts_from_the_wurtzite_phase_eV": {"HSE06": [0.83, -0.69]}}, "zinc blende": {"search": "PET-MAD relaxed 51 starts, of which 51 kept this phase, and r²SCAN+rVV10 refined 2.", "r²SCAN+rVV10": {"a_A": 4.572, "volume_per_cation_site_A3": 23.9, "by_element": {"Ga": {"coordination": 4.0, "bond_A": 1.963, "bader_charge_e": 1.61}, "Sc": {"coordination": 4.0, "bond_A": 2.073, "bader_charge_e": 1.87}, "Al": {"coordination": 4.0, "bond_A": 1.909, "bader_charge_e": 2.48}, "N": {"coordination": 3.9, "bond_A": 1.97, "bader_charge_e": -1.99}}}, "r²SCAN": {"a_A": 4.58}, "PBEsol": {"a_A": 4.573}, "LDA": {"a_A": 4.533}, "gap_eV": {"r²SCAN+rVV10": 3.33, "r²SCAN": 3.36, "PBEsol": 2.89, "LDA": 2.88, "HSE06": 4.11}, "last_filled_and_first_empty_levels'_shifts_from_the_wurtzite_phase_eV": {"HSE06": [-0.2, -0.43]}}}, "r²SCAN+rVV10_structure_of_the_wurtzite_phase": {"cell_A": [[9.835, 0.0, 0.0], [0.0, 11.357, 0.0], [0.0, 0.0, 10.203]], "fractional_positions": {"Al": "0.0001 0.0077 0.9989; 0.9987 0.1593 0.2514; 0.9954 0.0054 0.5040; 0.9958 0.1674 0.7519; 0.1576 0.9250 0.2558; 0.9920 0.4961 0.5078; 0.1605 0.9218 0.7498; 0.3329 0.1679 0.2600; 0.5051 0.4085 0.2581; 0.3397 0.4975 0.0087; 0.5002 0.7474 0.9983; 0.5106 0.7492 0.5047; 0.5025 0.9117 0.7470; 0.6681 0.1624 0.2562; 0.6750 0.5017 0.5033; 0.8398 0.9228 0.7486", "Ga": "0.1662 0.2438 0.0027; 0.1544 0.2526 0.5008; 0.1645 0.4133 0.7546; 0.9952 0.6709 0.2567; 0.9969 0.6695 0.7452; 0.5088 0.2497 0.4996; 0.5071 0.9198 0.2560; 0.8341 0.2452 0.0031; 0.6725 0.9979 0.5054; 0.8332 0.2486 0.5022; 0.6735 0.1632 0.7501; 0.8314 0.4132 0.7506; 0.6604 0.4987 0.0018; 0.8376 0.9226 0.2545; 0.8294 0.7512 0.5052; 0.6709 0.6692 0.7517", "Sc": "0.1621 0.4108 0.2406; 0.9982 0.4971 0.9857; 0.1614 0.7561 0.0002; 0.1594 0.7541 0.4932; 0.3329 0.9972 0.0040; 0.5003 0.2537 0.0034; 0.3354 0.9979 0.4858; 0.3296 0.1633 0.7379; 0.5052 0.4182 0.7429; 0.3378 0.6714 0.2415; 0.3322 0.4967 0.4887; 0.3336 0.6689 0.7500; 0.6686 0.9979 0.9937; 0.8317 0.4115 0.2491; 0.8329 0.7560 0.9913; 0.6686 0.6680 0.2472", "N": "0.0019 0.0034 0.1872; 0.1648 0.2313 0.1956; 0.9948 0.1628 0.4385; 0.1463 0.4162 0.4433; 0.9995 0.0065 0.6904; 0.1483 0.2520 0.6924; 0.9996 0.1678 0.9390; 0.1827 0.4109 0.9525; 0.9959 0.5113 0.1869; 0.1579 0.7632 0.2091; 0.9857 0.6556 0.4495; 0.1480 0.9283 0.4391; 0.9987 0.4995 0.6986; 0.1578 0.7607 0.7002; 0.9990 0.6673 0.9338; 0.1546 0.9288 0.9361; 0.3309 0.0025 0.2185; 0.5013 0.2444 0.2105; 0.3311 0.1807 0.4485; 0.5191 0.4151 0.4460; 0.3334 0.9838 0.6939; 0.5119 0.2429 0.6911; 0.3296 0.1669 0.9411; 0.4951 0.4255 0.9444; 0.3468 0.4892 0.2005; 0.5048 0.7640 0.1818; 0.3468 0.6761 0.4487; 0.5170 0.9072 0.4462; 0.3229 0.4959 0.6902; 0.5118 0.7537 0.6892; 0.3390 0.6600 0.9627; 0.4985 0.9018 0.9319; 0.6688 0.0046 0.1994; 0.8343 0.2335 0.1954; 0.6701 0.1623 0.4426; 0.8327 0.4167 0.4538; 0.6695 0.9950 0.6999; 0.8369 0.2469 0.6938; 0.6721 0.1699 0.9396; 0.8192 0.4087 0.9438; 0.6551 0.4915 0.1928; 0.8408 0.7603 0.1949; 0.6666 0.6636 0.4512; 0.8394 0.9187 0.4483; 0.6803 0.5079 0.6879; 0.8339 0.7593 0.6994; 0.6565 0.6629 0.9453; 0.8485 0.9288 0.9323"}}, "run_times": ["one phase's search with PET-MAD, and its r²SCAN+rVV10 relaxations in our DFT code, 6 runs (96 atoms): 97 to 208 s each on 8 vCPUs (AMD EPYC).", "one route's r²SCAN+rVV10 relaxations and elastic bands in our DFT code, with starts and steps from PET-MAD (96 atoms): 758 s on 8 vCPUs (AMD EPYC).", "r²SCAN+rVV10 single points in our DFT code, with a search for lower electronic states and Bader charges (96 atoms): 480 s on 16 vCPUs (AMD EPYC).", "the phases, bands and saddle relaxed again in r²SCAN, in our DFT code, with steps from PET-MAD (96 atoms): 643 s on 8 vCPUs (AMD EPYC).", "r²SCAN single points in our DFT code, with a search for lower electronic states (96 atoms): 466 s on 16 vCPUs (Intel Xeon).", "the phases, bands and saddle relaxed again in PBEsol, in our DFT code, with steps from PET-MAD (96 atoms): 480 s on 8 vCPUs (AMD EPYC).", "PBEsol single points in our DFT code, with a search for lower electronic states (96 atoms): 62 s on 16 vCPUs (AMD EPYC).", "the phases, bands and saddle relaxed again in LDA, in our DFT code, with steps from PET-MAD (96 atoms): 537 s on 8 vCPUs (AMD EPYC).", "LDA single points in our DFT code, with a search for lower electronic states (96 atoms): 63 s on 16 vCPUs (AMD EPYC).", "HSE06 single points in our DFT code, with a search for lower electronic states (96 atoms): 56 s on one H200."]}